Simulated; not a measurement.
{"formula": "LaSmNBr3", "space_group": "C2/m", "property": "electric field gradients and quadrupole couplings", "method": {"name": "r²SCAN+rVV10", "program": "our DFT code", "known_error": "In our tests on 74 crystals, 83 quadrupole couplings of various elements lay typically 10% from the measured ones, and within 25% four times in five, though small ones can be far off."}, "notes": ["The gradients are for atoms at rest. Vzz is the tensor's principal value of largest size. A coupling is the size of eQVzz/h, for the isotope's tabulated quadrupole moment Q (Stone, IAEA, INDC(NDS)-0833, 2021). A site's number counts its element's sites in the structure's order.", "Any hyperfine field from the 4f moments of Sm is left out.", "The remaining notes are on the crystal's structure and ground state.", "Sm is calculated as trivalent, with its 4f electrons held in the core, so their moment and levels are left out. Its PAW file is pslibrary's, regenerated with an added f projector that was set by agreement with VASP.", "Sm's empty 4f level may really lie below the conduction band, and narrow the gap.", "The gap in r²SCAN+rVV10 is usually too narrow, unless a real 4f level lies inside it."], "caution": "Some of these results are doubtful; see the notes after them.", "structure": {"cell": {"a": 16.784, "b": 4.053, "c": 11.175, "beta": 118.98}, "sites": [["La", "4i", 0.1333, 0, 0.2882], ["Sm", "4i", 0.4149, 0, 0.0452], ["N", "4i", 0.4288, 0, 0.8492], ["Br", "4i", 0.0576, 0, 0.7459], ["Br", "4i", 0.2266, 0, 0.1131], ["Br", "4i", 0.3429, 0, 0.4833]], "relaxed_in": "r²SCAN+rVV10", "starting_structure": "a calculated one from the Open Quantum Materials Database"}, "values": {"sites": {"La": {"Vzz_1e21_V_per_m2": -10.3, "asymmetry": 0.91, "isotope": "139La", "quadrupole_coupling_size_MHz": 51.4, "highest_NQR_line_MHz": 10.0}, "Sm": {"Vzz_1e21_V_per_m2": null}, "N": {"Vzz_1e21_V_per_m2": 1.5, "asymmetry": 0.08, "isotope": "14N", "quadrupole_coupling_size_MHz": 0.743, "highest_NQR_line_MHz": 0.572}, "Br1": {"Vzz_1e21_V_per_m2": 7.79, "asymmetry": 0.22, "Vzz_axis": "at 46° to its shortest bond (to Sm)", "isotope": "79Br", "quadrupole_coupling_size_MHz": 58.1, "highest_NQR_line_MHz": 29.3}, "Br2": {"Vzz_1e21_V_per_m2": 8.78, "asymmetry": 0.18, "Vzz_axis": "at 50° to its shortest bond (to Sm)", "isotope": "79Br", "quadrupole_coupling_size_MHz": 65.6, "highest_NQR_line_MHz": 33.0}, "Br3": {"Vzz_1e21_V_per_m2": -3.08, "asymmetry": 0.77, "Vzz_axis": "at 60° to its shortest bond (to La)", "isotope": "79Br", "quadrupole_coupling_size_MHz": 23.0, "highest_NQR_line_MHz": 12.6}}}, "ground_state": {"method": "r²SCAN+rVV10", "program": "our DFT code", "energy_above_hull_meV_per_atom": 29, "magnetic_order_without_4f_moments": "none"}, "notes_on_the_results": {"notes": ["In 10²¹ V/m², Vzz comes out as +17.8 (asymmetry 0.53) at Sm. That isn't given as a value, since the 4f electrons are frozen as a round shell, which leaves out their own gradient.", "By Löwdin's projections, Br1's p orbital along the axis of Vzz holds 1.75 electrons, and the two across it 1.80 each on average; Br2's p orbital along the axis of Vzz holds 1.75 electrons, and the two across it 1.81 each on average; Br3's p orbital along the axis of Vzz holds 1.84 electrons, and the two across it 1.79 each on average. These counts move charge from anions to cations, so they compare only between sites with like neighbours, and to about 0.03 electron. In our tests an imbalance of under 0.2 electron followed the gradient poorly.", "Where the asymmetry is near 1, Vzz's sign and axis say little.", "The remaining notes are on the crystal's structure and ground state.", "The crystal's strongest bonds, judged by their lengths, formed layers before its relaxation, and now form a three-dimensional network."]}, "run_times": {"this_property": ["Our DFT code, r²SCAN+rVV10 single point with electric field gradients (12 atoms, 120 k-points): 22 s on 16 vCPUs (Intel Xeon).", "Our DFT code, r²SCAN+rVV10 single point (12 atoms, 120 k-points): 20 s on 16 vCPUs (Intel Xeon).", "Together these used 11 vCPU-minutes."]}}